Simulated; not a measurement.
{"formula": "CeGa", "space_group": "Cmcm", "property": "plasma frequency and Fermi velocity", "method": {"name": "r²SCAN", "program": "The DFT code and BoltzTraP2 26.3.1", "known_error": "In our tests on 28 metals, its plasma frequencies missed the measured ones by 13% in the median and were mostly too high, most of all in the magnets Fe and FeSn, at 1.7 and 2.6 times the measured."}, "notes": ["BoltzTraP2 interpolated the bands from 808 irreducible k-points. The sums over the Fermi surface are at 300 K, without spin–orbit coupling. The plasma frequency is Drude's, unscreened. All electrons are taken to have one mean free path λ, which isn't calculated. Correlations that make electrons heavier are left out.", "These are the figures of the magnetic order that is given, and can change much with that order.", "Where Ce's 4f states lie at the Fermi level, their correlation can make the real velocity and plasma frequency far lower.", "The remaining notes are on the crystal's structure and ground state.", "r²SCAN leaves the 4f electron of trivalent Ce at the Fermi level, which can make an insulator a metal. A partly filled 4f shell has several states in r²SCAN, and a calculation can end in one that is up to 0.1 eV per atom above the lowest.", "r²SCAN can give a metal moments that are too large, or that the real one lacks, and can choose the wrong order."], "caution": "The crystal's structure or ground state is in some doubt; see the notes after the results.", "values": {"plasma_frequency_eV": 2.44, "rms_fermi_velocity_1e5_m_per_s": 2.44, "resistivity_times_mean_free_path_1e-16_ohm_m2": 22.7, "lowest_plasma_frequency_eV": 2.05, "highest_plasma_frequency_eV": 3.02, "resistivity_times_mean_free_path_along_best_axis_1e-16_ohm_m2": 14.6, "resistivity_times_mean_free_path_along_worst_axis_1e-16_ohm_m2": 33.1, "spin_polarisation_of_current_percent": -1}, "structure": {"cell": {"a": 4.478, "b": 11.274, "c": 4.176}, "sites": [["Ce", "4c", 0, 0.1423, 0.25], ["Ga", "4c", 0, 0.4319, 0.25]], "relaxed_in": "r²SCAN", "starting_structure": "a calculated one from the Materials Project"}, "ground_state": {"method": "r²SCAN", "program": "dft", "energy_above_hull_meV_per_atom": 0, "magnetic_order": "ferromagnetic", "kind_of_order_is_decided_in_this_method": false}, "notes_on_the_results": {"notes": ["The plasma frequency is 3.02 eV along c, 2.15 along a and 2.05 along b, with a root mean square of 2.44.", "The resistivity times λ is 14.6 × 10⁻¹⁶ Ω m² along c, 30.0 along a and 33.1 along b, with a harmonic mean of 22.7.", "The mean plasma frequency is 1.72 eV for the majority spin and 1.74 eV for the minority spin, which add in squares. In these sums the two spins have 0.80 and 0.22 states per eV and atom, with root-mean-square velocities of 1.93 and 3.75 × 10⁵ m/s. With one relaxation time, the current's spin polarisation is 1%, in favour of the minority spin.", "The remaining notes are on the crystal's structure and ground state.", "Learned potentials relaxed some other structures of this formula and put them higher, and DFT didn't calculate them, so one may still be lower.", "The magnetic order is undecided, since the lowest states are too close to rank with confidence."]}, "run_times": {"this_property": ["r²SCAN single point with band energies, 5 runs (4 atoms, 2,048 k-points, spin-polarised): from 47 s (bands at 132 k-points) to 81 s (bands at 808 k-points) on 16 vCPUs (AMD EPYC), summing to 5.5 min.", "BoltzTraP2, band interpolation and Boltzmann transport, 3 runs (4 atoms): from 8 s (11 bands, 132 irreducible k-points) to 11 s (12 bands, 808 irreducible k-points) on 4 vCPUs (AMD EPYC), summing to 27 s.", "Together these used 90 vCPU-minutes."]}}